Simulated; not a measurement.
{"material": "amorphous In₁₅Te₆₇Se₁₈", "family": "selector and phase-change alloys", "design": {"base": "Te", "second": "In", "second_percent": 15, "third": "Se", "third_percent": 18, "fourth": null, "fourth_percent": 0}, "nominal_atomic_percent": {"In": 15.0, "Se": 18.0, "Te": 67.0}, "method": "One cell of this glass, which learned potentials quenched from the melt and DFT then relaxed. One cell's values scatter about the glass's. The melts were cooled under a load, which was chosen to bring six trial glasses near their measured densities. So fast a quench leaves more disorder than a real glass has, and the composition may really crystallise or unmix. VASP then calculated the cells in r²SCAN+rVV10 at one k-point, without spin. A cell counts as relaxed if no force is over 0.15 eV/Å. A learned potential proposes how the ions follow a strain or a field, and directions in which it slides are pinned. That can leave one cell's modulus a fifth too high. The moduli are Voigt's averages, an upper bound. Neighbours are counted within 0.4 Å of the sum of their covalent radii but not across four-membered rings, and their means are over the atoms. The mean bond length averages each kind of bond's median. The formation energy is from the elements' crystals and molecules, whose runs had their own cutoff and k-meshes, with no correction. The electrons' responses are plain r²SCAN's. The spectrum is of independent electrons on a finer mesh, with the empty bands raised by HSE06's shift. Tauc's line is fitted where α is 100,000 to 400,000 per cm. The index is at 1550 nm, from that spectrum alone. The index leaves out the defects' absorption, below the Tauc gap or under 0.25 eV in r²SCAN. A nearly gapless cell's index can be a fifth from the others'.", "check_against_measurements": {"summary": "Against measurements on chalcogenide films and glasses, this method's mean error, and its root-mean-square error in a change, were: density 3% low and 4% (32 cases, and 1 with no value); Young's modulus 14% low and 20% (32 cases); index 7% high and 11% (18 cases); dielectric constant κ 4% high and 24% (8 cases, and 2 with no value); Tauc gap 22% low and 29% (27 cases). Over amorphous materials of all sorts, they were 1% high and 2% for 50 bond lengths, and 1% high and 13% for 53 coordination numbers. Between like materials the Tauc gap did no better than predicting no change. There were too few cases to judge dielectric constant κ. No formation energy or thermal conductivity was compared.", "properties": {"density": {"bar": "met", "least_change_taken_as_resolved": "10%"}, "Young's modulus": {"bar": "missed, with an error in a change of 20%, against a bar of 13% and 44% for predicting no change", "least_change_taken_as_resolved": "22%"}, "refractive index": {"bar": "missed, with an error in a change of 11%, against a bar of 3.5% and 22% for predicting no change", "least_change_taken_as_resolved": "13%"}, "mean bond length": {"bar": "missed, with an error in a change of 2.7% among films, against a bar of 2% and 22% for predicting no change", "least_change_taken_as_resolved": "4%"}, "mean coordination number": {"bar": "missed, with an error in a change of 13% (15% among films), against a bar of 10% and 69% for predicting no change", "least_change_taken_as_resolved": "17%"}}, "failed": {"Tauc gap, between like materials": "an error in a change of 29%, against a bar of 9% and 24% for predicting no change"}}, "atoms_in_the_cell": {"In": 16, "Se": 18, "Te": 68}, "density_g_per_cm3": 5.73, "youngs_modulus_gpa": 23.327, "mean_coordination": 2.745, "mean_bond_length_angstrom": 2.8, "formation_energy_ev_per_atom": -0.114, "bulk_modulus_gpa": 18.232, "shear_modulus_gpa": 9.064, "failures": [], "structure_from_the_learned_potential": {"cubic_cell_side_angstrom": 15.03, "positions_angstrom": {"In": [[4.285, 2.871, 1.459], [12.175, 3.378, 4.645], [8.303, 1.381, 10.596], [11.406, 14.781, 13.463], [10.756, 10.685, 0.98], [9.1, 5.434, 9.478], [13.183, 0.408, 7.996], [10.774, 7.589, 12.702], [6.353, 1.018, 14.196], [8.034, 2.801, 1.824], [14.347, 2.076, 11.342], [9.295, 4.285, 13.135], [8.774, 4.439, 5.092], [9.481, 6.23, 1.283], [6.06, 14.824, 2.451], [0.84, 2.796, 7.037]], "Se": [[6.378, 3.557, 14.806], [7.558, 4.001, 11.162], [11.006, 5.615, 5.667], [4.256, 0.159, 0.613], [13.8, 1.537, 5.68], [8.148, 0.156, 0.866], [0.629, 1.081, 9.078], [5.945, 2.211, 3.506], [9.581, 1.521, 12.857], [11.057, 5.328, 11.433], [7.667, 5.431, 2.953], [9.944, 12.666, 13.151], [11.434, 10.837, 13.492], [8.542, 6.912, 13.976], [2.776, 1.608, 5.624], [12.013, 1.945, 9.831], [10.27, 3.806, 0.57], [13.304, 14.514, 11.621]], "Te": [[14.535, 5.304, 6.305], [14.522, 13.17, 3.637], [9.558, 8.918, 4.39], [11.278, 3.881, 7.972], [2.49, 13.635, 6.564], [2.92, 4.732, 7.943], [13.7, 10.511, 3.781], [13.22, 5.923, 8.781], [12.627, 1.092, 0.555], [5.805, 12.781, 4.286], [4.395, 2.762, 9.148], [3.779, 5.33, 5.028], [2.345, 12.199, 0.326], [0.699, 8.804, 2.382], [2.904, 14.07, 10.181], [10.254, 14.624, 7.137], [3.111, 10.971, 7.571], [1.764, 8.862, 12.738], [14.329, 9.294, 11.36], [1.817, 1.959, 3.3], [8.267, 1.869, 7.87], [14.493, 9.619, 6.369], [3.329, 3.226, 11.749], [2.471, 6.894, 0.663], [9.088, 12.836, 3.732], [0.027, 14.801, 0.501], [4.496, 5.894, 2.262], [7.988, 11.389, 1.375], [10.431, 7.915, 8.25], [11.452, 13.083, 2.253], [2.005, 3.504, 14.813], [0.94, 12.049, 10.251], [2.269, 13.041, 3.886], [0.084, 13.035, 12.77], [1.483, 7.721, 5.662], [12.886, 7.75, 14.541], [11.443, 8.098, 2.106], [7.874, 9.127, 7.072], [3.58, 9.677, 5.246], [7.062, 4.872, 7.254], [1.546, 1.094, 13.461], [5.814, 7.205, 6.124], [7.206, 10.115, 13.641], [6.104, 13.246, 8.434], [0.935, 4.508, 10.79], [4.781, 8.705, 14.597], [7.291, 7.753, 10.884], [11.348, 12.059, 6.395], [0.815, 4.617, 3.461], [3.049, 7.622, 10.504], [8.343, 11.861, 9.345], [10.736, 9.458, 10.564], [4.218, 10.6, 1.54], [13.366, 4.311, 2.286], [5.771, 0.542, 11.539], [4.064, 11.842, 11.493], [0.235, 8.229, 9.014], [7.402, 8.966, 2.736], [10.098, 13.917, 9.879], [6.601, 14.795, 6.268], [0.151, 10.384, 0.174], [13.57, 12.624, 7.954], [9.74, 1.935, 4.224], [6.406, 12.688, 12.778], [14.722, 5.775, 12.993], [13.219, 3.465, 13.641], [5.999, 9.571, 9.25], [5.069, 6.287, 11.842]]}}, "structure_relaxed_by_dft": {"cubic_cell_side_angstrom": 15.123, "positions_angstrom": {"In": [[4.311, 2.937, 1.588], [12.47, 3.412, 5.176], [8.083, 1.521, 10.662], [11.279, 14.944, 13.654], [11.02, 10.871, 0.905], [8.984, 5.599, 9.666], [13.425, 0.206, 8.212], [10.591, 7.72, 12.641], [6.505, 1.215, 14.317], [8.103, 3.037, 1.907], [14.578, 1.96, 11.612], [9.222, 4.352, 13.32], [8.969, 4.679, 5.206], [9.424, 6.53, 1.292], [6.236, 15.063, 2.489], [0.967, 2.558, 7.262]], "Se": [[6.383, 3.748, 14.997], [7.442, 4.102, 11.372], [11.157, 5.949, 5.653], [4.407, 0.283, 0.666], [14.063, 1.295, 5.888], [8.324, 0.401, 0.909], [0.7, 0.921, 9.4], [6.079, 2.339, 3.608], [9.522, 1.637, 12.872], [11.001, 5.356, 11.558], [7.727, 5.658, 3.104], [9.786, 12.841, 13.311], [11.315, 11.027, 13.45], [8.44, 7.025, 14.021], [2.984, 1.513, 5.835], [12.11, 1.864, 9.908], [10.293, 4.077, 0.643], [13.218, 14.604, 11.812]], "Te": [[14.638, 5.092, 6.621], [14.843, 13.209, 3.955], [9.779, 9.15, 4.268], [11.289, 3.607, 8.182], [2.789, 13.662, 6.677], [2.924, 4.59, 8.118], [13.964, 10.535, 3.696], [13.199, 5.75, 9.004], [12.642, 1.363, 0.507], [6.131, 12.872, 4.211], [4.46, 2.639, 9.302], [3.851, 5.563, 5.228], [2.375, 12.312, 0.271], [0.777, 8.638, 2.189], [2.918, 13.593, 10.269], [10.494, 14.813, 7.095], [2.872, 10.836, 7.406], [1.434, 8.435, 12.704], [13.818, 9.24, 11.311], [1.959, 1.835, 3.538], [8.086, 2.006, 7.883], [14.124, 9.381, 6.223], [3.503, 3.173, 11.908], [2.438, 6.659, 0.762], [9.348, 13.088, 3.499], [15.083, 15.053, 0.616], [4.549, 6.098, 2.473], [8.239, 11.671, 1.29], [10.905, 7.517, 8.037], [11.831, 13.267, 2.087], [2.002, 3.597, 15.013], [0.701, 11.905, 10.557], [2.464, 13.279, 3.947], [15.044, 13.128, 12.93], [1.356, 7.706, 5.753], [12.873, 7.984, 14.335], [11.703, 8.175, 1.817], [8.481, 9.379, 6.757], [2.781, 9.909, 4.81], [7.189, 4.67, 7.431], [1.582, 1.104, 13.687], [6.172, 7.682, 6.243], [7.263, 10.127, 13.627], [6.042, 13.343, 8.343], [1.047, 4.517, 11.038], [4.956, 8.831, 14.62], [7.309, 7.975, 10.443], [11.531, 12.407, 6.314], [0.98, 4.516, 3.84], [2.888, 7.467, 10.529], [8.331, 12.04, 9.236], [10.907, 9.395, 10.357], [4.26, 10.662, 1.42], [13.601, 4.253, 2.685], [5.676, 0.495, 11.742], [4.413, 11.395, 11.185], [14.972, 8.191, 9.048], [7.61, 9.23, 2.598], [9.922, 14.187, 9.847], [6.668, 14.881, 6.181], [0.218, 10.466, 0.171], [13.558, 12.505, 8.267], [9.929, 2.184, 4.356], [6.24, 12.626, 12.899], [15.052, 5.864, 13.201], [13.116, 3.363, 13.669], [5.467, 9.315, 8.476], [5.21, 6.324, 11.531]]}}, "run_times": ["melt and quench on a learned NEP in LAMMPS, and an anneal on PET-MAD-S 1.6, 6 runs (98 to 102 atoms): 646 to 1,227 s each on 4 vCPUs (AMD EPYC, Intel Xeon).", "r²SCAN+rVV10 relaxation in VASP, 6 runs (98 to 102 atoms): 945 to 2,489 s each on 16 vCPUs (AMD EPYC, Intel Xeon).", "a step, with no result, 4 runs: 135 to 20,592 s each on 16 vCPUs (AMD EPYC).", "r²SCAN+rVV10 elastic constants in VASP, 6 runs (98 to 102 atoms): 1,414 to 2,705 s each on 16 vCPUs (AMD EPYC, Intel Xeon).", "HSE06 levels in VASP, 4 runs (98 to 102 atoms): 175 to 311 s each on 16 vCPUs (AMD EPYC, Intel Xeon).", "r²SCAN optical spectrum in VASP, 4 runs (98 to 102 atoms): 422 to 976 s each on 16 vCPUs (AMD EPYC, Intel Xeon)."]}